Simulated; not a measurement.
{"formula": "Sr3Ag9Al2", "space_group": "Immm", "property": "electric field gradients and quadrupole couplings", "method": {"name": "r²SCAN", "program": "dft", "known_error": "In our tests on 74 crystals, 83 quadrupole couplings of various elements lay typically 10% from the measured ones, and within 25% four times in five, though small ones can be far off."}, "notes": ["The gradients are for atoms at rest. Vzz is the tensor's principal value of largest size. A coupling is the size of eQVzz/h, for the isotope's tabulated quadrupole moment Q (Stone, IAEA, INDC(NDS)-0833, 2021). A site's number counts its element's sites in the structure's order."], "caution": "Some of these results are doubtful; see the notes after them.", "values": {"sites": {"Sr1": {"Vzz_1e21_V_per_m2": -2.11, "asymmetry": 0.08, "isotope": "87Sr", "quadrupole_coupling_size_MHz": 15.6, "highest_NQR_line_MHz": 2.59}, "Sr2": {"Vzz_1e21_V_per_m2": -3.01, "asymmetry": 0.62, "isotope": "87Sr", "quadrupole_coupling_size_MHz": 22.2, "highest_NQR_line_MHz": 3.58}, "Ag1": {"Vzz_1e21_V_per_m2": -5.72, "asymmetry": 0.58}, "Ag2": {"Vzz_1e21_V_per_m2": 7.54, "asymmetry": 0.51}, "Ag3": {"Vzz_1e21_V_per_m2": -6.03, "asymmetry": 0.16}, "Al": {"Vzz_1e21_V_per_m2": 1.78, "asymmetry": 0.99, "isotope": "27Al", "quadrupole_coupling_size_MHz": 6.31, "highest_NQR_line_MHz": 1.67}}}, "structure": {"cell": {"a": 4.628, "b": 10.166, "c": 13.355}, "sites": [["Sr", "2a", 0, 0, 0], ["Sr", "4i", 0, 0, 0.3044], ["Ag", "2d", 0.5, 0, 0.5], ["Ag", "8l", 0, 0.2804, 0.1193], ["Ag", "8l", 0, 0.3577, 0.3308], ["Al", "4h", 0, 0.2145, 0.5]], "relaxed_in": "r²SCAN", "starting_structure": "a calculated one from the Alexandria database"}, "ground_state": {"method": "r²SCAN", "program": "dft", "energy_above_hull_meV_per_atom": 73, "magnetic_order": "none"}, "notes_on_the_results": {"notes": ["By Löwdin's projections, Al's p orbital along the axis of Vzz holds 0.79 electrons, and the two across it 0.90 each on average. These counts move charge from anions to cations, so they compare only between sites with like neighbours, and to about 0.03 electron. In our tests an imbalance of under 0.2 electron followed the gradient poorly.", "At Sr1, Sr2, Ag1, Ag2 and Ag3, a coarser mesh of k-points may change the gradient by up to a quarter, or by 0.04 × 10²¹ V/m² where it is small.", "Where the asymmetry is near 1, Vzz's sign and axis say little."]}, "run_times": {"this_property": ["r²SCAN single point with electric field gradients, 2 runs (14 atoms): 7 s (288 k-points) and 44 s (675 k-points) on 16 vCPUs.", "r²SCAN single point (14 atoms, 288 k-points): 15 s on 16 vCPUs (AMD EPYC).", "Together these used 18 vCPU-minutes."]}}